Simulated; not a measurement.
{"formula": "K2PbO3", "space_group": "P6_3/mcm", "property": "orbital make-up of the electronic states", "method": {"name": "r²SCAN, with Löwdin's projections of the states", "program": "our DFT code", "known_error": "In our tests on 61 crystals, our DFT code and VASP agreed within 0.05 eV on a centre and 1 point on a share nine times in ten, but another choice of orbitals often changes a share by 10 to 60% of itself, and typically moves a centre by 0.1 eV, or by 0.3 for an early metal's d and 0.7 for a metal's p."}, "notes": ["Our DFT code projects the states on free atoms' orbitals, made orthogonal by Löwdin's method, and our own script averages over energy, so counts and shares are approximate.", "A shell's centre is the mean energy of the middle 80% of its filled states, over all its element's atoms, and its marks are the means around their 10% and 90% points. Its count includes its share of the bonds, so a formally empty shell has one too.", "What a shell has below the lowest energy that is counted, as in the 2s bands of N, O and F, is left out, so its count can be short.", "Energies are from the valence-band top, and states are counted down to −12 eV, or −17 for K 3p and Pb 6s. A shell may have gaps between its marks, so its centre is a mean and needn't be a level. Weight in a distant band can pull a mark far out, and the centre too.", "The shares of the highest filled and the lowest empty state are means over any states that are degenerate with them. Those within 0.3 eV can differ, since a flatter band nearby can outweigh that state.", "The rest of the states lies in shells that aren't named, such as most elements' outer s, or in no orbital, as between the atoms. At the lowest empty state it is so large that the named shells are a poor description. Most metals' empty p shells aren't projected on, so their neighbours' counts and shares take in part of that weight.", "These states are calculated without spin–orbit coupling, which would split Pb 6p.", "The remaining notes are on the crystal's structure and ground state.", "The measured crystal that matches it was made under high pressure, and may be only metastable at normal pressure.", "The gap in r²SCAN is typically 20 to 30% too narrow, by our tests."], "caution": "The crystal's structure or ground state is in some doubt; see the notes after the results.", "structure": {"cell": {"a": 6.014, "c": 12.405}, "sites": [["K", "2b", 0, 0, 0], ["K", "6g", 0.3113, 0, 0.25], ["Pb", "4d", "1/3", "2/3", 0], ["O", "12k", 0.3867, 0, 0.6001]], "relaxed_in": "r²SCAN", "starting_structure": "a measured one from the Crystallography Open Database"}, "values": {"filled_shells": {"K 3p": {"electrons_per_atom": 5.9, "centre_eV": -11.78, "lower_mark_eV": -12.4, "upper_mark_eV": -11.0}, "Pb 6s": {"electrons_per_atom": 1.0, "centre_eV": -6.13, "lower_mark_eV": -6.8, "upper_mark_eV": -5.4}, "Pb 6p": {"electrons_per_atom": 1.0, "centre_eV": -2.35, "lower_mark_eV": -2.9, "upper_mark_eV": -1.4}, "O 2p": {"electrons_per_atom": 5.0, "centre_eV": -0.97, "lower_mark_eV": -3.4, "upper_mark_eV": -0.1}}, "shares_within_0.3_eV_of_the_valence_band_top_percent": {"O 2p": 96, "the rest": 4}, "shares_within_0.3_eV_of_the_conduction_band_bottom_percent": {"O 2p": 43, "Pb 6s": 18, "the rest": 39}, "shares_of_the_highest_filled_state_percent": {"O 2p": 96, "the rest": 4}, "shares_of_the_lowest_empty_state_percent": {"O 2p": 39, "Pb 6s": 17, "the rest": 44}}, "ground_state": {"method": "r²SCAN", "program": "our DFT code", "energy_above_hull_meV_per_atom": 0, "magnetic_order": "none"}, "notes_on_the_results": {"notes": ["The highest energy at which K 3p holds most of the states is −10.98 eV, and the next band begins 3.95 eV above that.", "The remaining notes are on the crystal's structure and ground state.", "Learned potentials relaxed some other structures of this formula and put them higher, and DFT didn't calculate them, so one may still be lower."]}, "run_times": {"this_property": ["Our DFT code, r²SCAN single point with density of states (24 atoms, 75 k-points, 605-point k-mesh for the density of states): 18 s on 16 vCPUs (AMD EPYC)."]}}